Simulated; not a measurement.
{"formula": "LaGe", "space_group": "Cmcm", "property": "shifts of the vibrations at Γ with pressure", "method": {"name": "harmonic modes at Γ, from force constants by perturbation theory in r²SCAN, in cells with 2% less and more volume, with the shape and atoms relaxed", "program": "The DFT code, with our own scripts for the modes and their slopes", "known_error": "In our only test on a metal, Sb, the slope was nearly twice the measured one, while in 14 insulators without moments, half of 62 measured slopes, all under 10 cm⁻¹ per GPa, were met within 0.4."}, "notes": ["A Grüneisen parameter is −d ln ν/d ln V, and a slope is that times the frequency over the bulk modulus, both at zero pressure and 0 K.", "In our tests, two codes' Grüneisen parameters differed by up to 0.15 for lines above 170 cm⁻¹, and mostly by up to 0.4 for those from 90 to 150, and none under 90 was compared. For a line near 90 cm⁻¹ that pressure softens fast, they were −5.9 and −4.4.", "In our tests on 20 non-magnetic metals in r²SCAN, 1.5 times the k-points along each axis changed the highest line's Grüneisen parameter by 3% or less in 18, and by 10 and 14% in the other two.", "The k-points can move a metal's low modes far: in our tests a denser mesh raised one by half in one metal, and made a large imaginary one real in another."], "caution": "Some of these results are doubtful; see the notes after them.", "structure": {"cell": {"a": 4.582, "b": 13.888, "c": 6.773}, "sites": [["La", "4c", 0, 0.0465, 0.25], ["La", "4c", 0, 0.7736, 0.25], ["Ge", "8f", 0, 0.4005, 0.0566]], "relaxed_in": "r²SCAN", "starting_structure": "a measured one from the Crystallography Open Database"}, "values": {"highest_mode_slope_cm-1_per_GPa": 4.8, "highest_mode_gruneisen_parameter": 1.71, "least_gruneisen_parameter_of_modes_from_50_cm-1": 0.9, "modes": [{"frequency_cm-1": 76, "symmetry": "B3g", "allowed_in": "Raman", "gruneisen_parameter": 2.4, "slope_cm-1_per_GPa": 2.9, "kinetic_energy_and_motion": "La 53%, Ge 47%"}, {"frequency_cm-1": 85, "symmetry": "Ag", "allowed_in": "Raman", "gruneisen_parameter": 2.6, "slope_cm-1_per_GPa": 3.5, "kinetic_energy_and_motion": "La 81%, Ge 19%"}, {"frequency_cm-1": 85, "symmetry": "B1u", "allowed_in": "infrared", "gruneisen_parameter": 2.0, "slope_cm-1_per_GPa": 2.7, "kinetic_energy_and_motion": "La 88%"}, {"frequency_cm-1": 95, "symmetry": "B1g", "allowed_in": "Raman", "gruneisen_parameter": 1.4, "slope_cm-1_per_GPa": 2.2, "kinetic_energy_and_motion": "La 71%, Ge 29%"}, {"frequency_cm-1": 108, "symmetry": "B3g", "allowed_in": "Raman", "gruneisen_parameter": 1.6, "slope_cm-1_per_GPa": 2.7, "kinetic_energy_and_motion": "La 80%, Ge 20%"}, {"frequency_cm-1": 108, "symmetry": "B1g", "allowed_in": "Raman", "gruneisen_parameter": 2.0, "slope_cm-1_per_GPa": 3.5, "kinetic_energy_and_motion": "La 100%"}, {"frequency_cm-1": 110, "symmetry": "Ag", "allowed_in": "Raman", "gruneisen_parameter": 0.9, "slope_cm-1_per_GPa": 1.6, "kinetic_energy_and_motion": "La 90%"}, {"frequency_cm-1": 111, "symmetry": "B3u", "allowed_in": "infrared", "gruneisen_parameter": 1.6, "slope_cm-1_per_GPa": 2.9, "kinetic_energy_and_motion": "La 100%"}, {"frequency_cm-1": 117, "symmetry": "B1u", "allowed_in": "infrared", "gruneisen_parameter": 1.5, "slope_cm-1_per_GPa": 2.8, "kinetic_energy_and_motion": "Ge 90%"}, {"frequency_cm-1": 123, "symmetry": "B2u", "allowed_in": "infrared", "gruneisen_parameter": 0.9, "slope_cm-1_per_GPa": 1.8, "kinetic_energy_and_motion": "La 76%, Ge 24%"}, {"frequency_cm-1": 128, "symmetry": "B3g", "allowed_in": "Raman", "gruneisen_parameter": 2.3, "slope_cm-1_per_GPa": 4.5, "kinetic_energy_and_motion": "Ge 93%"}, {"frequency_cm-1": 128, "symmetry": "Ag", "allowed_in": "Raman", "gruneisen_parameter": 2.7, "slope_cm-1_per_GPa": 5.3, "kinetic_energy_and_motion": "Ge 80%, La 20%; stretches Ge–Ge"}, {"frequency_cm-1": 131, "symmetry": "Au", "allowed_in": "neither Raman nor infrared", "gruneisen_parameter": 1.6, "slope_cm-1_per_GPa": 3.2, "kinetic_energy_and_motion": "Ge 100%"}, {"frequency_cm-1": 135, "symmetry": "B2u", "allowed_in": "infrared", "gruneisen_parameter": 2.1, "slope_cm-1_per_GPa": 4.5, "kinetic_energy_and_motion": "La 55%, Ge 45%"}, {"frequency_cm-1": 139, "symmetry": "B1u", "allowed_in": "infrared", "gruneisen_parameter": 1.7, "slope_cm-1_per_GPa": 3.8, "kinetic_energy_and_motion": "Ge 64%, La 36%"}, {"frequency_cm-1": 144, "symmetry": "B2g", "allowed_in": "Raman", "gruneisen_parameter": 1.4, "slope_cm-1_per_GPa": 3.2, "kinetic_energy_and_motion": "Ge 100%"}, {"frequency_cm-1": 154, "symmetry": "B3g", "allowed_in": "Raman", "gruneisen_parameter": 1.6, "slope_cm-1_per_GPa": 4.0, "kinetic_energy_and_motion": "La 61%, Ge 39%"}, {"frequency_cm-1": 166, "symmetry": "B1g", "allowed_in": "Raman", "gruneisen_parameter": 1.3, "slope_cm-1_per_GPa": 3.5, "kinetic_energy_and_motion": "Ge 70%, La 30%"}, {"frequency_cm-1": 168, "symmetry": "B3u", "allowed_in": "infrared", "gruneisen_parameter": 1.5, "slope_cm-1_per_GPa": 4.0, "kinetic_energy_and_motion": "Ge 66%, La 34%"}, {"frequency_cm-1": 177, "symmetry": "B2u", "allowed_in": "infrared", "gruneisen_parameter": 1.5, "slope_cm-1_per_GPa": 4.2, "kinetic_energy_and_motion": "Ge 97%; stretches Ge–Ge"}, {"frequency_cm-1": 181, "symmetry": "Ag", "allowed_in": "Raman", "gruneisen_parameter": 1.71, "slope_cm-1_per_GPa": 4.8, "kinetic_energy_and_motion": "Ge 90%; stretches Ge–Ge"}], "bulk_modulus_GPa": 64, "percent_change_of_axes_for_1_percent_of_volume": {"a": 0.21, "b": 0.54, "c": 0.25}}, "ground_state": {"method": "r²SCAN", "program": "dft", "energy_above_hull_meV_per_atom": 0, "magnetic_order": "none"}, "notes_on_the_results": {"notes": ["If it's really a metal, free electrons largely hide the infrared lines.", "A separate calculation of its harmonic spectrum, by frozen waves, found no imaginary mode at its own wavevectors."]}, "run_times": {"this_property": ["r²SCAN relaxation in a fixed cell, 8 runs (8 atoms, 432 k-points): from 12 s (1 step) to 22 s (4 steps) on 16 vCPUs (AMD EPYC), summing to 2.3 min.", "r²SCAN DFPT Γ-point phonons with their ground state, 3 runs (8 atoms, 432 k-points): 7.2 to 7.7 min each on 16 vCPUs (AMD EPYC), summing to 22 min.", "Together these used 6.6 vCPU-hours."]}}